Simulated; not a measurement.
{"formula": "HfSi", "space_group": "Pnma", "property": "core-level binding energy in X-ray photoemission", "of": {"line": "Hf 4f7/2"}, "method": {"name": "HSE06 without the valence electrons' spin–orbit coupling, with a core electron lifted to the Fermi level on one atom in a supercell of 32 atoms, and the valence electrons relaxed (ΔSCF)", "program": "dft", "known_error": "In our tests without moments, this calculation in HSE06 put 15 measured lines of elements past Ti too low by 0.4 to 2.8 eV, so only differences between one element's crystals should be set against measurements."}, "notes": ["The energies are the calculation's own, with no measured line to set their scale. In the supercell, the DFT code's search for a lower state of the electrons was off. Satellites, vibrations and surfaces are left out."], "caution": "The crystal's structure or ground state is in some doubt; see the notes after the results.", "structure": {"cell": {"a": 6.868, "b": 3.772, "c": 5.226}, "sites": [["Hf", "4c", 0.1755, 0.25, 0.1257], ["Si", "4c", 0.043, 0.25, 0.6392]], "relaxed_in": "r²SCAN", "starting_structure": "a measured one from the Crystallography Open Database"}, "values": {"binding_energy_from_the_fermi_level_eV": 14.49, "counted_from": "the Fermi level"}, "ground_state": {"method": "r²SCAN", "program": "dft", "energy_above_hull_meV_per_atom": 0, "magnetic_order": "none"}, "notes_on_the_results": {"notes": ["The same calculation in plain r²SCAN gives 15.09 eV. Part of that difference is the core's own, and alike in all of the element's crystals.", "The energies include −0.06 eV, by which a finer search of the k-points moves their zero in the ground state's own functional.", "The remaining notes are on the crystal's structure and ground state.", "Learned potentials relaxed some other structures of this formula and put them higher, and DFT didn't calculate them, so one may still be lower."]}, "run_times": {"this_property": ["HSE06 single point (8 atoms, 180 k-points): 1.7 min on 16 vCPUs (AMD EPYC).", "HSE06 ΔSCF core-level binding energy from a ground state and a spin-polarised core-hole run (32 atoms, 45 k-points): 31 min on 32 vCPUs (AMD EPYC).", "r²SCAN single point (8 atoms, 180 k-points): 11 s on 4 vCPUs (AMD EPYC).", "r²SCAN ΔSCF core-level binding energy from a ground state and a spin-polarised core-hole run (32 atoms, 45 k-points): 1.8 min on 16 vCPUs (AMD EPYC).", "Together these used 17 vCPU-hours."]}}